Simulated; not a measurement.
{"formula": "La4AuTe3", "space_group": "Cmmm", "property": "relaxed structure and formation energy", "method": {"name": "r²SCAN+rVV10", "program": "dft", "known_error": "On compounds with a large volume per atom in our tests, it missed measured formation enthalpies by 0.06 eV per atom and volumes by 1.7% on average. Its competing phases and elements may have used any of our builds. Put on one zero, their energies agreed within 0.13 meV per atom in nine of ten, but about one magnetic run in fifty ended in another state."}, "notes": ["A learned potential took the relaxation's first steps, and DFT finished it. No distortion of lower symmetry was looked for, except any that an order of spins or orbitals brings, so the crystal may be unstable against one.", "The values with spin–orbit coupling rest on a further run, with no atom moved and the spins started along c. All the others leave it out.", "The hull is built from a list of measured and predicted phases of these elements, in the same method. Most of those were relaxed by a learned potential and then loosely by DFT, which in a few left the potential's cell as it was.", "In our tests the cohesive energies of 22 transition metals missed by 0.4 eV per atom on average, and a compound carries its elements' errors in proportion.", "The states at the Fermi level are averaged over about 0.1 eV.", "A label such as La1 counts that element's sites, in the structure's order.", "The formation energy is relative to double hcp La, fcc Au and trigonal Te.", "Our list of phases has no other structure of this formula, so none was compared."], "caution": "Some of these results are doubtful; see the notes after them.", "structure": {"cell": {"a": 9.249, "b": 12.893, "c": 4.42}, "sites": [["La", "4g", 0.2685, 0, 0], ["La", "4j", 0, 0.2544, 0.5], ["Au", "2c", 0.5, 0, 0.5], ["Te", "2d", 0, 0, 0.5], ["Te", "4e", 0.25, 0.25, 0]], "relaxed_in": "r²SCAN+rVV10", "before_relaxation": {"source": "a calculated one from the Alexandria database", "space_group": "Cmmm", "cell": {"a": 9.243, "b": 12.924, "c": 4.451}, "sites": [["La", "4g", 0.265, 0, 0], ["La", "4j", 0, 0.2526, 0.5], ["Au", "2c", 0.5, 0, 0.5], ["Te", "2d", 0, 0, 0.5], ["Te", "4e", 0.25, 0.25, 0]]}}, "values": {"formation_energy_eV_per_atom": -1.576, "energy_above_hull_meV_per_atom": 23, "cohesive_energy_eV_per_atom": 5.11, "band_gap_eV": 0.0, "states_at_fermi_level_per_eV_per_atom": 0.71, "unenhanced_sommerfeld_coefficient_mJ_per_K2_per_mol_of_atoms": 1.68, "density_g_per_cm3": 7.15, "volume_Å3_per_atom": 32.95, "magnetic_order": "ferromagnetic", "kind_of_order_is_decided_in_this_method": false, "net_moment_μB_per_formula_unit": 0.63, "formation_energy_with_spin_orbit_eV_per_atom": -1.582, "band_gap_with_spin_orbit_eV": 0.0, "dimensions_of_bonding": 3, "is_polar": false, "nearest_neighbours_Å": {"La–Au": 3.08, "La–Te": 3.2}, "neighbours": {"La1": "2 Au at 3.08 Å and 4 Te (2 at 3.23 and 2 at 3.32 Å)", "La2": "1 Au at 3.17 Å and 5 Te (4 at 3.20 and 1 at 3.28 Å)", "Au": "6 La (4 at 3.08 and 2 at 3.17 Å) [octahedron]", "Te1": "6 La (2 at 3.28 and 4 at 3.32 Å)", "Te2": "6 La (4 at 3.20 and 2 at 3.23 Å)"}, "lowest_mixture_of_other_formulas": [{"formula": "LaTe", "space_group": "Fm-3m", "share_of_atoms": 0.75, "formation_energy_eV_per_atom": -1.842, "structure_is_from": "the Materials Project"}, {"formula": "LaAu", "space_group": "Cmcm", "share_of_atoms": 0.25, "formation_energy_eV_per_atom": -0.87, "structure_is_from": "the Materials Project"}], "energy_above_that_mixture_meV_per_atom": 23}, "notes_on_the_results": {"notes": ["Through its 4 Te, La1 shares edges with 5 La, and corners with 10 La (La–Te–La 83 to 180°). Through its 5 Te, La2 shares edges with 8 La, and corners with 9 La (La–Te–La 87 to 180°). That count leaves out Au.", "The relaxed crystal is itself among the listed phases, one from Alexandria.", "The magnetic order is undecided, since a rougher run with opposed spins, which are slight within the atomic spheres, ended near or below parallel spins and wasn't followed up. DFT often gives a metal weak moments that the real one lacks, so this one's may not be real.", "Its states at the Fermi level have no value with spin–orbit coupling, since the ground state and the further runs with it and without it don't all have the same net moment, which may or may not be the coupling's doing."]}, "run_times": {"relaxation_and_ground_state": ["The learned potential PET-MAD, first guess at the structure, which DFT may not use (8 atoms): 13 s on 4 vCPUs (Intel Xeon).", "r²SCAN+rVV10 single point, 6 runs (8 atoms): from 9 s (120 k-points, light settings) to 31 s (120 k-points, spin-polarised, light settings) on 4 vCPUs (AMD EPYC), summing to 1.9 min.", "r²SCAN+rVV10 single point, 5 runs (spin-polarised): from 11 s (8 atoms, 120 k-points, light settings) to 27 s (16 atoms, 4×4×4 k-mesh, light settings) on 16 vCPUs (AMD EPYC), summing to 1.7 min.", "r²SCAN+rVV10 relaxation (8 atoms, 144 k-points, spin-polarised, 5 steps): 27 s on 16 vCPUs (AMD EPYC).", "r²SCAN+rVV10 single point with band energies (8 atoms, 336 k-points, bands at 166 k-points, spin-polarised): 40 s on 16 vCPUs (AMD EPYC).", "r²SCAN+rVV10 single point with density of states, 2 runs (8 atoms, 105 k-points, 840-point k-mesh for the density of states, spin-polarised): 19 to 26 s each on 16 vCPUs (AMD EPYC).", "r²SCAN+rVV10+SOC single point with density of states (8 atoms, 105 k-points, 840-point k-mesh for the density of states): 75 s on 16 vCPUs (AMD EPYC).", "Together these used 86 vCPU-minutes."]}}